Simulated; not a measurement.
{"formula": "VSbO5", "space_group": "C2/c", "property": "band gap", "method": {"name": "HSE06, without phonons or spin–orbit coupling, but for the values that name the coupling", "program": "dft", "known_error": "In our tests on 25 oxides of early transition metals to which it gave 2 to 4 eV, HSE06 missed the measured gap, mostly an edge of absorption, by 0.4 eV on average, and was usually too wide."}, "notes": ["The change that spin–orbit coupling makes to the gap is from HSE06 made self-consistent with it.", "Coordinates of k are in the reciprocal axes of the conventional cell."], "structure": {"cell": {"a": 7.085, "b": 8.637, "c": 7.204, "beta": 113.9}, "sites": [["V", "4e", 0, 0.3366, 0.25], ["Sb", "4a", 0, 0, 0], ["O", "4e", 0, 0.9219, 0.25], ["O", "8f", 0.0769, 0.2147, 0.1091], ["O", "8f", 0.202, 0.4481, 0.406]], "relaxed_in": "r²SCAN", "starting_structure": "a calculated one, made by putting other elements into a structure from the Materials Project or the Crystallography Open Database and relaxing it with the learned potential PET-OMat"}, "values": {"band_gap_eV": 3.49, "gap_type": "direct", "valence_top_at": "zone-boundary point k = (0, 1, 0)", "conduction_bottom_at": "zone-boundary point k = (0, 1, 0)", "least_direct_gap_eV": 3.49, "band_gap_with_spin_orbit_eV": 3.49, "least_direct_gap_with_spin_orbit_eV": 3.49}, "ground_state": {"method": "r²SCAN", "program": "dft", "energy_above_hull_meV_per_atom": 0, "band_gap_eV": 2.36, "band_gap_with_spin_orbit_eV": 2.36, "magnetic_order": "none"}, "run_times": {"this_property": ["HSE06 single point with band energies, 2 runs (14 atoms): 12 s (3×3×3 k-mesh, bands at 1 k-point) and 22 s (48 k-points, bands at 3 k-points) on 16 vCPUs (AMD EPYC).", "HSE06+SOC single point with band energies (14 atoms, 3×3×3 k-mesh, bands at 1 k-point): 74 s on 16 vCPUs (AMD EPYC).", "Together these used 29 vCPU-minutes."]}}